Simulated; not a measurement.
{"title": "A matched pair for the selective deposition of Ru: Ru(EtCp)₂, with Si(nPr)(OMe)₃ as the inhibitor, on W(110) and on SiOCH", "precursor": "Ru(EtCp)₂ [bis(ethylcyclopentadienyl)ruthenium]", "inhibitor": "Si(nPr)(OMe)₃ [trimethoxy(propyl)silane]", "co-reactant": "H₂ [hydrogen]", "series": ["Selective deposition: Ru(EtCp)₂ [bis(ethylcyclopentadienyl)ruthenium], after Si(nPr)(OMe)₃ [trimethoxy(propyl)silane], on two surfaces. The first is each member in turn, and the second is methylated amorphous SiO₂ (a model of SiOCH), with 2.8 Si–CH₃ and 1.4 OH per nm²", "Selective deposition: Ru(EtCp)₂ [bis(ethylcyclopentadienyl)ruthenium], after each inhibitor, on two surfaces. The first is bare W(110), and the second is methylated amorphous SiO₂ (a model of SiOCH), with 2.8 Si–CH₃ and 1.4 OH per nm²"], "method": "Plane-wave PAW DFT, on periodic slabs. Learned potentials quenched any glass and proposed the poses and paths, and r²SCAN+rVV10 refined the lowest, so it gives the structures, bond lengths and charges. The other functionals' energies are single points on those structures, with hybrids only where the slab has a gap. A lower pose or path may exist, and only a few sorts of first reaction were searched. On a layer those were up to three sorts at what is left of the surface, and one attack on the inhibitor.", "known_errors": "Such calculations failed our test of whether they predict a measured selectivity. A kinetic rule, which we fixed beforehand, turned their energies into a call of growth on one surface, on the other, or with no selectivity. It was right for 22 of 50 published cases (44%), where always saying “no selectivity” is right for 25. Of the 25 selective cases it got 6 and had 3 backwards, and it called 9 of the other 25 selective. Where all the functionals agreed it was right for 19 of 38. On 24 further cases it got 11, as does that same guess. This tests the slabs, the energies and that rule together, and says nothing of any one energy's accuracy. The simpler comparisons of rates that are given here weren't tested themselves, and neither they nor the methods' agreement should be read as a forecast of whether or where a film grows. Each surface is one small, ideal patch, which is taken to stay as it is. A rate is that of the most reactive site that was found, however scarce, so a face with few such sites can seem as reactive as one with many. Steps, grain boundaries, dirt, later reactions, the precursor's decomposition in the gas and the growth of nuclei are left out, so a ratio of first steps' rates isn't a film's selectivity. This method's transition states missed our check against measurements: r²SCAN+rVV10 put 18 of 19, mostly of small molecules on silicon and metals, lower against the gas than experiments do, and was off by 0.38 eV on average (76% of their mean size, or 3.7 decades in a rate at 250 °C), and rev-vdW-DF2 by 0.30 eV (59%). A second check judged r²SCAN+rVV10's mean errors by pass marks that we fixed beforehand. Its measurements are mostly of small molecules, and its desorptions mostly of weakly bound ones, near 200 K. The 55 free-energy barriers to desorption from metals were 22% off, mostly too high, which passes, but is no better than guessing one value for all (rev-vdW-DF2 was 30% off, mostly too low, and misses). Without Au and Ag r²SCAN+rVV10's error is 32%, which would miss. The 31 on bare oxides and graphite were 18% off, which passes (rev-vdW-DF2 was 29% off, and misses). The 20 prefactors of desorption were 1.5 decades off, mostly too high, which only just passes, but is no better than guessing one value for all. The 16 free-energy barriers to a first reaction on metals were 26% off, mostly too low, which misses (rev-vdW-DF2 was 26% off, mostly too low, and misses). The 14 free-energy barriers to a layer's decomposition on metals were 51% off, mostly too high, which misses, and is no better than guessing one value for all (rev-vdW-DF2 was 50% off, and misses). The worst was four times too high, in a perfect layer that left its fragments no free site, and 3 more layers gave no value. The 10 chances that a precursor reacts at a collision were 4.2 decades off, too high in 8, which misses, and is no better than guessing one value for all (rev-vdW-DF2 was 4.0 decades off, too high in 8, and misses). About half of those references are our estimates from the dose that saturates a face, whereas the calculation is for its best site. The 12 chances that H₂ or CH₄ reacts at a collision with a metal were 1.6 decades off, too high in 12, which passes (rev-vdW-DF2 was 1.0 decades off, too high in 10, and passes). The 43 full layers' densities were 27% off, which misses. On metals the outcome was right for 42 of 43 molecules that react on heating, and 18 of 27 that leave whole, which misses. Another 5 of its slowest cases hadn't ended. No rate was checked for a precursor of Mo, Ru or Hf, on a native oxide, or for any precursor on a layer. The SiOCH slab may not be in its lowest form. ", "definitions": "Energies are electronic ones, in eV, with no zero-point term. A binding energy, a top and a reaction energy count from the surface and the molecule apart, and are negative where they lie lower. A reaction's top is its highest saddle, or what stands in for one, and its products may lie higher still. Its barrier is that top above the whole molecule's bound state, as it's given. No barrier was searched between that state and the gas or a path's start, so the desorption barrier is taken as the binding's size. A reaction's values are those of the site where its path was followed, and its product may lie lower at another. A table of the fastest reaction's rates takes each method's own fastest at each temperature. But on a layer each reaction's way in from the gas was followed too, and gives the top where it's the harder step. A layer's loss counts from the intact layer, with any co-reactant apart. It's that of one of the better-held molecules, so a weaker one may go sooner, and the last ones later. A method that has no value for it is given r²SCAN+rVV10's in the fates. Those and the uptakes are a freshly dosed layer's, before any co-reactant. A star marks what is bound to the surface, and ·H a molecule or ligand that has taken up a hydrogen.", "rates": {"about": "Rates are by transition-state theory, from each named method's energies on r²SCAN+rVV10's structures, with a value for each temperature. The spread is the range of the methods' logarithms. rev-vdW-DF2 and optB88-vdW are close kin, so their agreement shows little. Gases are ideal, with their translation, rigid rotation, symmetry number and spin. Calculated vibrations are r²SCAN+rVV10's harmonic ones, of the whole molecule and of the surface's light atoms that it engages. A small imaginary one counts as real, and any under 50 cm⁻¹ is raised to that. Estimated vibrations come from a rule of ours, which turns a gas's rigid motions into soft vibrations and is fitted to calculated ones, so their prefactors are only typical ones. On 919 calculated states, most of them outside that fit, it misses the free energy's thermal part by 12% on average (about 13-fold in a rate at 280 °C), and by far more with bulky ligands, so it's shifted to match a like calculated state where there is one. For a bulky precursor that is bonded or reacting on an insulator's layer, that shift instead comes from fits of ours to how tightly its structure is held, made on about 4,000 calculated states. With each face left out in turn, they miss those states' thermal part by 5% on average (about threefold in a rate at 250 °C). They're less sure in the most crowded states, and at a top that is no saddle. On a conductor's layer the same fits are used, and are less sure, since they were made on insulators. They're corrected there by half of their mean miss on the clean face, for that precursor or else for others. Every site is taken to cover 0.2 nm², to match the calculated one, to ignore its neighbours and to trap each molecule that strikes it while it's empty. Desorption follows from that by detailed balance. “At once” marks a constant over kT/h, about 10¹³ s⁻¹, where this theory fails and no spread is given. A reaction's rate is how fast an unreacted site is converted for good, if that were its only reaction. A product can fall back until its by-product leaves, or until a further step uses it up, which is assumed to take a second. Only the time that a site spends unreacted is counted, so a rate can exceed that step's. A layer's group that leaves as a molecule counts as lost only once it's in the gas. An H atom that splits off an arriving molecule on a metal is assumed not to return. The rate includes the wait for a molecule, so it can't exceed the collisions, and methods that all reach that limit may still differ on the barrier. Tunnelling, other conformers and a weakly bound molecule's free gliding are left out, so the spread isn't the whole error. These are single steps on an ideal face, and not rates of growth.", "celsius": [150, 250, 350], "pressures_Pa": {"precursor": 10, "inhibitor": 100, "co-reactant": 100}}, "surfaces": {"W(110)": {"is": "bare W(110)", "work_function_eV": {"r²SCAN+rVV10": 4.99}}, "SiOCH": {"is": "methylated amorphous SiO₂ (a model of SiOCH), with 2.8 Si–CH₃ and 1.4 OH per nm²", "note": "This is one patch of 1.5 nm² of one glass, whose sites differ from each other and from other patches'. It has strained small rings, and hollows about 5 Å deep. Its methyls are all on top, where a real low-k film also has them inside, and often pores.", "slab's_band_edges_from_the_vacuum_eV": {"r²SCAN+rVV10": {"highest_filled": -7.73, "lowest_empty": -1.43}, "HSE06-D3(BJ)": {"highest_filled": -8.57, "lowest_empty": -1.24}}}}, "precursor_on_the_clean_surfaces": {"W(110)": {"cell": "1.13 nm², 64 atoms before the gas, 3×3 k-points and 510 eV", "doubts": ["Some of these results are doubtful; see the notes after them."], "whole_molecule": {"held_by": "4 bonds between its Ru and the face's W and 10 bonds between its C and the face's W", "shortest_distances_Å": {"its Ru to the face's W": 2.47, "its C to the face's W": 2.15}, "its_most_stretched_bond": "Ru–C, by 53%", "bader_charge_of_the_bound_molecule_e": -2.19, "binding_energy_eV": {"r²SCAN+rVV10": -4.36, "rev-vdW-DF2": -3.82, "optB88-vdW": -3.54, "spread": "0.82 eV (19%)"}, "vibrations": "calculated"}, "fastest_reaction_by_r²SCAN+rVV10_at_250_C": {"equation": "Ru(EtCp)₂ → C₁₄H₁₇Ru* + H*, by C–H scission", "doubts": ["Some of these results are doubtful; see the notes after them."], "sort": "scission of one of its C–H bonds", "lengths_at_its_top_Å": {"C–H, parting": 1.49}, "bader_charge_of_the_gas's_atoms_at_its_end_e": -2.66, "vibrations": "calculated", "log10_prefactor_per_second_at_250_C": 13.3, "notes_on_the_results": {"doubts": ["On its path the molecule comes near its periodic image, so the values include that contact."]}}, "log10_rate_of_the_fastest_reaction_per_site_per_second": {"r²SCAN+rVV10": [4.2, 4.1, 4.1], "rev-vdW-DF2": [4.2, 4.1, 4.1], "optB88-vdW": [4.2, 4.1, 4.1], "spread": [0.0, 0.0, 0.0]}, "other_reactions": [{"equation": "Ru(EtCp)₂ → Ru(EtCp)* + EtCp*", "doubts": ["Some of these results are doubtful; see the notes after them."], "notes_on_the_results": {"doubts": ["At 250 °C its product mostly falls back.", "One of its bonds parts where no saddle was located, so its saddle is that of another stage.", "On its path the molecule comes near its periodic image, so the values include that contact."]}}], "notes_on_the_results": {"doubts": ["The bound molecule comes within 2.7 Å of its periodic image, so its energy includes that contact.", "The bound molecule has a bond far longer than in the gas (Ru–C, by 53%), so it's only loosely called whole. Its binding, and the barriers that count from it, are those of a molecule that has already opened or partly come apart."]}}, "SiOCH": {"cell": "1.45 nm², 109 atoms before the gas, 1×1 k-points and 540 eV", "whole_molecule": {"held_by": "no bond or hydrogen bond, going by distances", "shortest_distances_Å": {"its C to the face's H": 2.1}, "bader_charge_of_the_bound_molecule_e": 0.03, "binding_energy_eV": {"r²SCAN+rVV10": -0.84, "rev-vdW-DF2": -0.77, "optB88-vdW": -1.1, "HSE06-D3(BJ)": -0.97, "ωB97M-V": -0.9, "spread": "0.33 eV (39%)"}, "vibrations": "calculated", "desorption": {"log10_prefactor_per_second_at_250_C": 17.3, "log10_rate_constant_per_second": {"r²SCAN+rVV10": [8.6, 10.3, 11.4], "rev-vdW-DF2": [9.3, 10.9, 11.9], "optB88-vdW": [5.5, 7.8, 9.3], "HSE06-D3(BJ)": [7.0, 9.0, 10.3], "ωB97M-V": [7.8, 9.6, 10.8], "spread": [3.8, 3.1, 2.6]}}}, "fastest_reaction_by_r²SCAN+rVV10_at_250_C": {"equation": "O–H* + Ru(EtCp)₂ → O–Ru(EtCp)* + EtCpH", "doubts": ["Some of these results are doubtful; see the notes after them."], "sort": "exchange of its EtCp with the face's O–H", "lengths_at_its_top_Å": {"O–H, parting": 1.24, "H–C, forming": 1.35, "Ru–O, forming": 2.17}, "reaction_energy_with_the_by_product_in_the_gas_eV": {"r²SCAN+rVV10": 1.98, "rev-vdW-DF2": 1.89, "optB88-vdW": 1.57, "HSE06-D3(BJ)": 1.96, "ωB97M-V": 2.02, "spread": "0.45 eV (23%)"}, "desorption_barrier_of_the_by_product_eV": {"r²SCAN+rVV10": 1.73, "rev-vdW-DF2": 1.62, "optB88-vdW": 1.71, "HSE06-D3(BJ)": 1.57, "ωB97M-V": 1.57, "spread": "0.16 eV (9%)"}, "vibrations": "calculated", "log10_prefactor_per_second_at_250_C": 12.2, "notes_on_the_results": {"doubts": ["A stretch of its way has no located saddle, and a higher one may lie there."]}}, "log10_rate_of_the_fastest_reaction_per_site_per_second": {"r²SCAN+rVV10": [-18.6, -14.5, -11.5], "rev-vdW-DF2": [-17.8, -13.6, -10.9], "optB88-vdW": [-13.9, -10.6, -8.3], "HSE06-D3(BJ)": [-18.7, -14.3, -11.4], "ωB97M-V": [-19.5, -15.1, -12.5], "spread": [5.6, 4.5, 4.2]}}}, "inhibitor_on_the_clean_surfaces": {"W(110)": {"cell": "1.13 nm², 64 atoms before the gas, 3×3 k-points and 540 eV", "doubts": ["Some of these results are doubtful; see the notes after them."], "whole_molecule": {"held_by": "2 bonds between its Si and the face's W and 4 bonds between its O and the face's W", "shortest_distances_Å": {"its Si to the face's W": 2.61, "its O to the face's W": 2.15}, "its_most_stretched_bond": "Si–O, by 26%", "bader_charge_of_the_bound_molecule_e": -0.95, "binding_energy_eV": {"r²SCAN+rVV10": -2.41, "rev-vdW-DF2": -2.03, "optB88-vdW": -2.0, "spread": "0.41 eV (17%)"}, "vibrations": "calculated", "desorption": {"log10_prefactor_per_second_at_250_C": 21.8, "log10_rate_constant_per_second": {"r²SCAN+rVV10": [-6.4, -1.0, 2.6], "rev-vdW-DF2": [-1.8, 2.7, 5.8], "optB88-vdW": [-1.5, 3.0, 6.0], "spread": [4.9, 4.0, 3.4]}}}, "fastest_reaction_by_r²SCAN+rVV10_at_250_C": {"equation": "Si(nPr)(OMe)₃ → C₆H₁₅O₃Si* + H*, by C–H scission", "doubts": ["Some of these results are doubtful; see the notes after them."], "sort": "scission of one of its C–H bonds", "lengths_at_its_top_Å": {"C–H, parting": 1.46}, "bader_charge_of_the_gas's_atoms_at_its_end_e": -1.93, "barrier_eV": {"r²SCAN+rVV10": 0.49, "rev-vdW-DF2": 0.49, "optB88-vdW": 0.56, "spread": "0.07 eV (14%)"}, "top_eV": {"r²SCAN+rVV10": -1.93, "rev-vdW-DF2": -1.54, "optB88-vdW": -1.44, "spread": "0.49 eV (25%)"}, "reaction_energy_eV": {"r²SCAN+rVV10": -3.48, "rev-vdW-DF2": -2.91, "optB88-vdW": -2.77, "spread": "0.71 eV (20%)"}, "vibrations": "calculated and estimated", "log10_prefactor_per_second_at_250_C": 13.6, "notes_on_the_results": {"doubts": ["In its product's settled form a further bond (Si–O) is 53% longer than in the gas, and so has all but parted.", "Its reaction energy is that of a lower form of the product, to which no way was calculated."]}}, "log10_rate_of_the_fastest_reaction_per_site_per_second": {"r²SCAN+rVV10": [5.3, 5.3, 5.2], "rev-vdW-DF2": [5.3, 5.3, 5.2], "optB88-vdW": [5.3, 5.3, 5.2], "spread": [0.0, 0.0, 0.0]}, "other_reactions": [{"equation": "Si(nPr)(OMe)₃ → Si(nPr)(OMe)₂* + OMe*", "doubts": ["Some of these results are doubtful; see the notes after them."], "r²SCAN+rVV10": {"reaction_energy_eV": -3.14}, "notes_on_the_results": {"doubts": ["Its reaction energy is that of a lower form of the product, to which no way was calculated."]}}], "notes_on_the_results": {"doubts": ["The bound molecule has a bond far longer than in the gas (Si–O, by 26%), so it's only loosely called whole."]}}, "SiOCH": {"cell": "1.45 nm², 109 atoms before the gas, 1×1 k-points and 540 eV", "whole_molecule": {"held_by": "1 hydrogen bond between its O and the face's H", "shortest_distances_Å": {"its O to the face's H": 1.65}, "bader_charge_of_the_bound_molecule_e": 0.04, "binding_energy_eV": {"r²SCAN+rVV10": -1.0, "rev-vdW-DF2": -0.93, "optB88-vdW": -1.26, "HSE06-D3(BJ)": -1.11, "ωB97M-V": -1.05, "spread": "0.33 eV (33%)"}, "vibrations": "calculated", "desorption": {"log10_prefactor_per_second_at_250_C": 19.6, "log10_rate_constant_per_second": {"r²SCAN+rVV10": [9.0, 11.0, 12.4], "rev-vdW-DF2": [9.8, 11.7, 12.9], "optB88-vdW": [5.8, 8.5, 10.3], "HSE06-D3(BJ)": [7.6, 9.9, 11.5], "ωB97M-V": [8.3, 10.5, 12.0], "spread": [4.0, 3.2, 2.6]}}}, "fastest_reaction_by_r²SCAN+rVV10_at_250_C": {"equation": "O–H* + Si(nPr)(OMe)₃ → O–Si(nPr)(OMe)₂* + MeOH", "doubts": ["Some of these results are doubtful; see the notes after them."], "sort": "exchange of its OMe with the face's O–H", "lengths_at_its_top_Å": {"O–H, parting": 1.46, "Si–O, parting": 1.82, "H–O, forming": 1.04, "Si–O, forming": 2.11}, "barrier_eV": {"r²SCAN+rVV10": 1.19, "rev-vdW-DF2": 1.17, "optB88-vdW": 1.21, "HSE06-D3(BJ)": 1.28, "ωB97M-V": 1.19, "spread": "0.11 eV (9%)"}, "top_eV": {"r²SCAN+rVV10": 0.19, "rev-vdW-DF2": 0.24, "optB88-vdW": -0.05, "HSE06-D3(BJ)": 0.17, "ωB97M-V": 0.14, "spread": "0.29 eV (153%)"}, "reaction_energy_with_the_by_product_in_the_gas_eV": {"r²SCAN+rVV10": -0.67, "rev-vdW-DF2": -0.62, "optB88-vdW": -0.88, "HSE06-D3(BJ)": -0.86, "ωB97M-V": -0.77, "spread": "0.26 eV (39%)"}, "desorption_barrier_of_the_by_product_eV": {"r²SCAN+rVV10": 0.34, "rev-vdW-DF2": 0.3, "optB88-vdW": 0.4, "HSE06-D3(BJ)": 0.33, "ωB97M-V": 0.34, "spread": "0.10 eV (29%)"}, "vibrations": "calculated", "log10_prefactor_per_second_at_250_C": 10.7, "notes_on_the_results": {"doubts": ["One of its bonds parts where no saddle was located, so its saddle is that of another stage."]}}, "log10_rate_of_the_fastest_reaction_per_site_per_second": {"r²SCAN+rVV10": [-6.9, -6.3, -5.9], "rev-vdW-DF2": [-7.5, -6.8, -6.3], "optB88-vdW": [-4.1, -4.0, -4.0], "HSE06-D3(BJ)": [-6.7, -6.1, -5.8], "ωB97M-V": [-6.3, -5.8, -5.5], "spread": [3.4, 2.8, 2.3]}}}, "inhibitor_layers": {"W(110)": {"form": "a layer of SiC₅H₁₃O₂ and CH₂O from Si(nPr)(OMe)₃, held by Si–W and O–W bonds (Si(nPr)(OMe)₃ → SiC₅H₁₃O₂* + CH₂O* + ½ H₂)", "doubts": ["Some of these results are doubtful; see the notes after them."], "molecules_in_the_cell": 3, "molecules_per_nm2": 2.0, "height_Å": 6.3, "bonds_to_the_face_of_its_largest_fragment": {"Si–W": {"for_each_molecule": 1.0, "mean_Å": 2.51}, "O–W": {"for_each_molecule": 2.0, "mean_Å": 2.21}}, "share_of_the_face_hidden_from_above": 0.98, "widest_opening_from_above_Å": 0.8, "widest_opening_with_one_missing_Å": 5.0, "energy_of_adding_the_first_eV": {"r²SCAN+rVV10": -2.94, "rev-vdW-DF2": -2.58, "optB88-vdW": -2.53, "spread": "0.41 eV (14%)"}, "loss_by_heat": {"equation": "C₅H₁₃O₂Si* → C₃H₇* + C₂H₆O₂Si*", "doubts": ["Some of these results are doubtful; see the notes after them."], "top_eV": {"r²SCAN+rVV10": 1.56, "rev-vdW-DF2": 1.5, "optB88-vdW": 1.53, "spread": "0.06 eV (4%)"}, "reaction_energy_eV": {"r²SCAN+rVV10": 1.3, "rev-vdW-DF2": 1.28, "optB88-vdW": 1.33, "spread": "0.05 eV (4%)"}, "vibrations": "estimated", "notes_on_the_results": {"doubts": ["By r²SCAN+rVV10 at 250 °C its product mostly falls back, so its rate of crossing is an upper limit on its decomposing by this path.", "A stretch of its way has no located saddle, and a higher one may lie there.", "Its top has no imaginary vibration among the atoms that were moved, so it's very flat, or needs more of the face to move.", "In C₅H₁₃O₂Si* → C₃H₇* + C₂H₆O₂Si* nothing was followed to the gas. Its products lie where the path ended, which may be far above their lowest places. So the molecule may decompose nearly as fast as it crosses that top.", "Its molecules also rest on the face by a fully bonded N, O or S. Scissions at that atom weren't searched, so the layer may go far sooner than this."]}}, "notes_on_the_results": {"doubts": ["The program warned of the cell with 4 molecules (density in vacuum)."]}}, "SiOCH": {"form": "a layer of SiC₅H₁₃O₂ from Si(nPr)(OMe)₃, held by Si–O bonds, in place of some of the face's H (Si(nPr)(OMe)₃ + H* → SiC₅H₁₃O₂* + CH₄O)", "doubts": ["Some of these results are doubtful; see the notes after them."], "molecules_in_the_cell": 1, "molecules_per_nm2": 0.7, "height_Å": 3.7, "bonds_to_the_face": {"Si–O": {"for_each_molecule": 1.0, "mean_Å": 1.63}}, "share_of_the_face_hidden_from_above": 0.32, "widest_opening_from_above_Å": 8.2, "face's_protons_left_in_the_cell": {"O–H": 1}, "energy_of_adding_the_first_eV": {"r²SCAN+rVV10": -0.73, "rev-vdW-DF2": -0.69, "optB88-vdW": -0.93, "HSE06-D3(BJ)": -0.88, "ωB97M-V": -0.81, "spread": "0.24 eV (33%)"}, "notes_on_the_results": {"doubts": ["By r²SCAN+rVV10 this form wouldn't be taken up in 100 s at 100 Pa and then stay for a second, between 100 and 300 °C, so the layer may not form.", "The layer that we call full hides 32% of the face, not counting the face's own groups, and has an opening 8.2 Å wide. Molecules in another form might fill that."]}}}, "precursor_on_a_full_layer": {"W(110)": {"note": "These take the layer as given, though r²SCAN+rVV10 doesn't show it to stay at 350 °C.", "cell": "1.48 nm², with 159 atoms in the slab and its layer, 2×2 k-points and a cutoff of 540 eV", "whole_molecule": {"held_by": "no bond or hydrogen bond, going by distances", "shortest_distances_Å": {"its H to an inhibitor's H": 2.01}, "height_of_its_Ru_above_the_undisturbed_layer's_highest_heavy_atom_Å": -0.1, "bader_charge_of_the_bound_molecule_e": 0.01, "binding_energy_eV": {"r²SCAN+rVV10": -1.03, "rev-vdW-DF2": -0.92, "optB88-vdW": -1.3, "spread": "0.38 eV (37%)"}, "vibrations": "estimated", "desorption": {"log10_prefactor_per_second_at_250_C": 18.2, "log10_rate_constant_per_second": {"r²SCAN+rVV10": [7.3, 9.4, 10.8], "rev-vdW-DF2": [8.6, 10.5, 11.7], "optB88-vdW": [4.1, 6.8, 8.7], "spread": [4.5, 3.7, 3.0]}}}, "fastest_reaction_by_r²SCAN+rVV10_at_250_C": {"equation": "Ru(EtCp)₂ → C₁₄H₁₇Ru* + H*, by C–H scission", "doubts": ["Some of these results are doubtful; see the notes after them."], "sort": "scission of one of its C–H bonds", "lengths_at_its_top_Å": {"C–H, parting": 1.47}, "barrier_eV": {"r²SCAN+rVV10": 1.41, "rev-vdW-DF2": 1.47, "optB88-vdW": 1.58, "spread": "0.17 eV (12%)"}, "reaction_energy_eV": {"r²SCAN+rVV10": -0.76, "rev-vdW-DF2": -0.48, "optB88-vdW": -0.71, "spread": "0.28 eV (37%)"}, "vibrations": "estimated", "log10_prefactor_per_second_at_250_C": 12.5, "notes_on_the_results": {"doubts": ["By r²SCAN+rVV10 at 250 °C its H could return within a second, so its rate holds only if that H is carried off.", "The search moved inhibitors by up to 2.4 Å across the face, and the energies include that. No barrier to those moves was calculated, so the layer may block more than this shows."]}}, "log10_rate_of_the_fastest_reaction_per_site_per_second": {"r²SCAN+rVV10": [-4.3, -3.8, -3.5], "rev-vdW-DF2": [-6.2, -5.4, -4.8], "optB88-vdW": [-3.4, -2.9, -2.7], "spread": [2.8, 2.5, 2.1]}}, "SiOCH": "It wasn't calculated, since this layer isn't shown to stay at any of these temperatures, by any of the methods."}, "precursor_on_a_layer_with_one_molecule_missing": {"W(110)": {"note": "These take the layer as given, though r²SCAN+rVV10 doesn't show it to stay at 350 °C.", "cell": "1.48 nm², with 134 atoms in the slab and its layer, 2×2 k-points and a cutoff of 540 eV", "not_searched": ["No further reaction was searched, since in the learned potential the precursor reacts freely with the face itself."], "whole_molecule": {"held_by": "bonding of its Ru to the face's W and bonding of its C to the face's W", "shortest_distances_Å": {"its C to the face's W": 2.2, "its Ru to the face's W": 2.44}, "height_of_its_Ru_above_the_undisturbed_layer's_highest_heavy_atom_Å": -3.3, "bader_charge_of_the_bound_molecule_e": -1.52, "binding_energy_eV": {"r²SCAN+rVV10": -1.87, "rev-vdW-DF2": -1.54, "optB88-vdW": -1.68, "spread": "0.33 eV (18%)"}, "vibrations": "estimated", "desorption": {"log10_prefactor_per_second_at_250_C": 18.9, "log10_rate_constant_per_second": {"r²SCAN+rVV10": [-3.8, 0.5, 3.5], "rev-vdW-DF2": [0.1, 3.7, 6.1], "optB88-vdW": [-1.6, 2.4, 5.0], "spread": [3.9, 3.2, 2.6]}}}, "fastest_reaction_by_r²SCAN+rVV10_at_250_C": {"equation": "Ru(EtCp)₂ → C₁₄H₁₇Ru* + H*, by C–H scission", "sort": "scission of one of its C–H bonds", "lengths_at_its_top_Å": {"C–H, parting": 1.47}, "barrier_eV": {"r²SCAN+rVV10": 0.33, "rev-vdW-DF2": 0.3, "optB88-vdW": 0.42, "spread": "0.12 eV (36%)"}, "top_eV": {"r²SCAN+rVV10": -1.53, "rev-vdW-DF2": -1.24, "optB88-vdW": -1.26, "spread": "0.29 eV (19%)"}, "reaction_energy_eV": {"r²SCAN+rVV10": -2.64, "rev-vdW-DF2": -2.19, "optB88-vdW": -2.14, "spread": "0.50 eV (19%)"}, "vibrations": "estimated", "log10_prefactor_per_second_at_250_C": 12.6, "notes_on_the_results": {"doubts": ["The search met a form of the layer that lies 0.20 eV below the one that it was given, and its energies count from that."]}}, "log10_rate_of_the_fastest_reaction_per_site_per_second": {"r²SCAN+rVV10": [4.2, 4.1, 4.1], "rev-vdW-DF2": [4.2, 4.1, 4.1], "optB88-vdW": [4.2, 4.1, 4.1], "spread": [0.0, 0.0, 0.0]}, "notes_on_the_results": {"doubts": ["The search met a form of the layer that lies 0.20 eV below the one that it was given, and its energies count from that."]}}, "SiOCH": "It wasn't calculated, since this layer isn't shown to stay at any of these temperatures, by any of the methods."}, "comparison": {"about": "These are calculated steps on ideal slabs, and no forecast of whether or where a film grows, even where the methods agree. A rule that we built on such steps called 22 of 50 published cases of selective deposition rightly (44%), where always saying “no selectivity” gets 25. What follows comes from the same states as the rates above. The precursor's uptake is how often an empty site gains it for at least a second. Where the bound molecule stays that long, every collision is assumed to count, less any that a calculated saddle before that state turns back. Otherwise it's the collisions times the chance of its likeliest reaction that leaves its central atom there. It has a range where a product can fall back or carry that atom off, or where the whole molecule, if it ignored its neighbours, would fill most sites but leaves within a second, as the further step that uses that state up takes a second or no time. Where r²SCAN+rVV10 has a by-product leave within that second, its calculated exit is the further step, and gives no range. By our own criterion the inhibitor stays where a lone molecule takes the layer's form within 100 s at 100 Pa, and then can't return to the gas within a second. A form that loses an H to a metal, or an acidic one to a bare metallic nitride's N or a metal's adsorbed O (whose hop to the metal is assumed), stays instead unless it's over 0.2 eV uphill in free energy, with that H adsorbed or gone as H₂ at 0.1 Pa, and always where we lack the H's energy. The layer is then taken to be complete, unless heat removes one of its molecules, or takes one over the top of a scission on a metal (other than a β hydrogen's), within a second, which may only thin it, and the precursor then has no rate. Nor has it where a form that wouldn't last crosses such a top, or loses one of two fragments other than H, sooner than it returns to the gas. Otherwise, where no form stays the surface is taken to be clean, though a few molecules may still break there, and where only another form does, whose layer wasn't calculated, the precursor has no rate. A layer is full by our own cut-off on what a further molecule gains, and a missing molecule's site is as it was before the inhibitor came. Further bonds, cross-links and reactions of a molecule's leftover ligands are left out, and only a few sorts of loss were searched. A form that has given off a by-product is assumed not to return, though on a hydroxylated oxide it might, by taking a neighbouring OH's proton.", "the_inhibitor's_fate": {"W(110)": {"note": "These leave out a possible way of decomposing, which wasn't searched.", "r²SCAN+rVV10": ["stays unless it decomposes", "stays unless it decomposes", "may decompose"], "rev-vdW-DF2": ["stays unless it decomposes", "stays unless it decomposes", "may decompose"], "optB88-vdW": ["stays unless it decomposes", "stays unless it decomposes", "may decompose"]}, "SiOCH": {"r²SCAN+rVV10": ["reacts too slowly to stay", "reacts too slowly to stay", "reacts too slowly to stay"], "rev-vdW-DF2": ["reacts too slowly to stay", "reacts too slowly to stay", "reacts too slowly to stay"], "optB88-vdW": ["reacts too slowly to stay", "reacts too slowly to stay", "reacts too slowly to stay"], "HSE06-D3(BJ)": ["reacts too slowly to stay", "reacts too slowly to stay", "reacts too slowly to stay"], "ωB97M-V": ["reacts too slowly to stay", "reacts too slowly to stay", "reacts too slowly to stay"]}}, "log10_of_the_precursor's_uptake_on_W(110)_over_that_on_SiOCH": {"without the inhibitor": {"r²SCAN+rVV10": ["18.8 to 22.8", 18.6, 15.6], "rev-vdW-DF2": ["19.1 to 22.0", 17.8, 15.0], "optB88-vdW": ["14.4 to 18.1", 14.7, 12.4], "spread": [4.7, 3.9, 3.2]}}, "at_250_C": {"the inhibitor": "By r²SCAN+rVV10, on W(110) the inhibitor stays unless it decomposes, and on SiOCH it reacts too slowly to stay. On W(110) heat breaks up a better-held molecule of the layer in very roughly 10^2 s (C₅H₁₃O₂Si* → C₃H₇* + C₂H₆O₂Si*, +1.3 eV), though its fragments lie so high, where its path ended, that they would nearly always rejoin. What that leaves can differ from the calculated gap. On W(110) the layer may decompose far sooner than calculated, by a scission that wasn't searched. On W(110) each of its molecules keeps a reactive group on its Si, whose further reactions are left out. On W(110) no rate is given for the layer's loss by H₂.", "without the inhibitor": "By r²SCAN+rVV10, on W(110) the precursor binds by 4.4 eV and stays, and is assumed to be taken up at every collision, which is an upper limit, as any barrier on its way in is left out. On W(110) its bound state already has a bond far longer than in the gas, and so is partly reacted. On SiOCH the precursor is taken up by reacting (O–H* + Ru(EtCp)₂ → O–Ru(EtCp)* + EtCpH), at under 10^-10 s⁻¹. On SiOCH part of that reaction's way has no calculated top, so the rate may be too high. Its calculated uptake is at least tenfold faster on W(110) by all 3 methods."}}, "run_times": {"about": "Measured hours of all the calculations that this pair draws on, most of which other records share. A card is a GPU.", "programs": ["dft", "dft", "PET-MAD-S 1.6.0", "simple-dftd3 1.7"], "r²SCAN+rVV10": {"core_hours": 1387.73, "card_hours": 0.66}, "rev-vdW-DF2": {"core_hours": 151.61}, "optB88-vdW": {"core_hours": 153.12}, "HSE06-D3(BJ)": {"core_hours": 1.28, "card_hours": 0.07}, "ωB97M-V": {"core_hours": 0.4, "card_hours": 0.17}, "searches, and other runs": {"core_hours": 487.31, "card_hours": 0.17}}}